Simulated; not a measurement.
{"material": "amorphous SiO₂/largely crystalline HfO₂ with an oxide layer of 75% Eu and 25% Rb", "family": "dipole layers between amorphous silica and largely crystalline hafnia", "design": {"dopant": "Rb", "codopant": "Eu", "share": 75}, "added_cations_1e14_per_cm2": {"Eu": 5.44, "Rb": 1.81}, "method": "Learned potentials made this structure. NEP89 quenched the two films, and PET-MAD relaxed them, and then, with every mass set to 25 u, melted the middle of the stack at 5000 K, held it at 3200 K for 4.5 ps, cooled it to 1400 K in 9 ps and then to 100 K, and relaxed it. r²SCAN in VASP at 420 eV (PAW, Γ point, dipole correction) then relaxed it for up to 12 steps, towards 0.12 eV/Å. Atoms tagged 0 stayed where the potentials put them, and those tagged 2 moved as one body. A threshold shift is the vacuum step of a blank, which is the same stack with a layer of HfO₂, less this stack's. The learned potential is poor for open 4f shells, so it melted Y in place of Eu, and only the DFT relaxation tells the two apart. There Eu is trivalent, with its 4f electrons held in the core, so their levels are left out of the gap. Our DFT code has no PAW file of Eu, Gd or Yb with 4f in the core, so VASP calculated these cells. The undoped ones are our DFT code's.", "check_against_measurements": "This method missed its check: for six elements, differences between mean shifts were 0.32 V off, where 0.25 was allowed and predicting no change gives 0.44. That supports a large change's direction, and not its size. The other quantities are unchecked. No measured shift was compared for Eu. No measured shift was compared for Rb.", "limits": "There is no silicon channel, gate metal or fixed charge, and the layer was put at the interface by hand. The potentials have no explicit long-range electrostatics. PET-MAD's energies favour large dipoles more than r²SCAN's do, so it probably exaggerates differences between layers. The slab's free faces can set its gap. The melt's height is fixed by an assumed volume for each oxide, which the added thickness mostly repeats.", "note": "This is one small glass. Its step scatters from glass to glass by 0.6 to 1.2 V, depending on the layer, so only the mean of many is a prediction. A state's shares are of its weight inside VASP's PAW spheres, and another division would give other shares.", "zero_of_the_shifts": "The blank only adds HfO₂ to HfO₂, which should shift nothing, yet its vacuum step lies 0.26 ± 0.05 V from that of the stack with no layer, for an unknown cause. So the zero of these shifts is unsure by about that much, and those from the blank were mostly more negative than the measured ones.", "threshold_shift_of_all_cells_V": {"mean": -0.809, "standard_error": 0.083, "cells": 127, "mean_from_the_stack_with_no_layer": -0.547}, "r2SCAN": {"vacuum_step_hafnia_less_silica_eV": -1.158, "slab_gap_eV": 3.216, "highest_filled_state_shares": {"Si": 0.02, "O": 0.97, "Hf": 0.0, "Rb": 0.0, "Eu": 0.0}, "lowest_empty_state_shares": {"Si": 0.0, "O": 0.21, "Hf": 0.79, "Rb": 0.0, "Eu": 0.0}, "threshold_shift_V": -0.626, "largest_force_left_eV_per_angstrom": 0.068, "dopants": {"Eu": {"effective_coordination_number": 5.23, "oxygen_bond_angstrom": 2.318, "share_of_its_oxygens_on_Si": 0.48, "share_of_its_oxygens_on_Hf": 0.48}, "Rb": {"effective_coordination_number": 6.11, "oxygen_bond_angstrom": 2.908, "share_of_its_oxygens_on_Si": 0.91, "share_of_its_oxygens_on_Hf": 0.09}}, "Si_O_Si_bridges": 43, "oxygens_on_one_Si": 10, "O_O_bonds": 0}, "structure_from_the_learned_potentials": {"cell_angstrom": [10.5, 10.5, 29.0], "elements": "Si Si Si O O Si O Si O O O O O Si O Si O Si O O O Si O O Si O O O O O Si Si Si O Si Si O Si O O O O Si O Si O O O O O Si Si O O O Si Si O O O Si O O Si O O O O O O O O O O Hf O Hf Hf Hf O O Hf O O O O O O Hf Hf O Hf Hf O O Hf Hf O O Hf Hf Hf O O O Hf O Hf O Hf Hf O O O O O Hf O O Hf O O O O O O O O O O Hf O O O O O Hf O O Hf O O O Hf Rb O O O Eu Eu Rb Eu Eu O O O O O Eu O Eu O", "tags": "011111111000010101011101111100100011001111100111110000000001000010010111211122221121122112212122121221212111221211121122111121211211222121222221111111111111111111", "positions_angstrom": [[6.223, 4.49, 6.375], [6.308, 4.327, 9.501], [8.578, 2.724, 10.478], [6.399, 5.1, 12.837], [8.981, 6.129, 14.09], [0.952, 5.692, 10.644], [0.889, 5.064, 9.13], [9.062, 7.793, 14.067], [10.329, 5.089, 11.577], [4.187, 0.811, 5.724], [7.568, 8.087, 5.826], [6.368, 3.982, 7.903], [7.666, 4.291, 5.627], [4.871, 7.979, 12.512], [9.73, 7.758, 7.307], [5.484, 3.918, 12.27], [4.166, 2.169, 7.918], [7.564, 2.111, 13.348], [9.373, 4.705, 7.561], [8.675, 2.447, 12.08], [1.04, 3.385, 19.981], [3.419, 0.054, 11.575], [4.89, 8.663, 6.179], [10.457, 8.194, 14.729], [8.503, 8.815, 11.166], [5.942, 5.857, 9.575], [7.337, 9.929, 10.755], [6.088, 2.509, 12.8], [3.679, 10.112, 8.018], [10.27, 10.38, 7.035], [7.436, 0.08, 9.242], [9.988, 9.17, 8.049], [6.169, 7.696, 6.635], [6.127, 0.39, 8.2], [6.472, 7.328, 9.816], [2.963, 5.43, 12.677], [9.416, 6.224, 5.278], [9.2, 7.764, 5.772], [10.03, 3.006, 9.853], [2.433, 5.257, 11.159], [1.778, 5.171, 13.749], [10.034, 9.342, 10.871], [0.997, 8.848, 10.298], [8.571, 9.499, 8.726], [10.389, 3.931, 8.574], [5.491, 7.864, 10.996], [7.973, 1.562, 9.545], [7.763, 4.064, 10.142], [1.011, 7.286, 10.6], [8.507, 8.506, 12.74], [9.216, 4.729, 5.931], [3.746, 9.859, 6.398], [6.428, 7.874, 8.258], [5.076, 3.48, 5.769], [2.205, 9.547, 5.857], [0.645, 10.102, 5.701], [0.906, 2.618, 6.032], [0.977, 9.071, 8.669], [0.717, 1.18, 5.23], [5.292, 3.666, 10.609], [3.995, 2.358, 6.298], [5.842, 6.102, 6.337], [2.51, 2.918, 5.906], [4.596, 0.791, 8.681], [4.331, 0.686, 10.272], [0.59, 2.769, 7.652], [10.373, 3.712, 5.355], [2.259, 9.614, 10.867], [10.183, 8.895, 5.006], [5.809, 7.872, 13.826], [3.985, 4.168, 12.89], [3.675, 6.882, 12.76], [9.76, 4.748, 22.171], [7.99, 3.425, 20.128], [7.915, 4.896, 18.612], [5.974, 6.02, 18.794], [1.011, 0.612, 22.464], [6.26, 8.521, 23.561], [2.756, 3.274, 23.564], [6.26, 9.995, 22.172], [4.474, 3.427, 19.854], [9.734, 2.32, 19.843], [6.259, 2.022, 21.979], [2.59, 8.839, 18.223], [8.126, 8.769, 20.06], [4.508, 1.978, 23.937], [1.01, 1.983, 23.937], [8.094, 0.91, 20.216], [6.223, 2.275, 19.827], [9.759, 3.276, 23.564], [2.761, 9.998, 22.178], [9.76, 7.574, 19.921], [6.256, 3.273, 23.563], [7.956, 5.544, 16.685], [1.01, 7.231, 23.937], [9.763, 8.525, 23.566], [4.514, 10.03, 18.264], [2.76, 2.025, 21.978], [9.603, 3.578, 18.135], [4.509, 0.611, 22.463], [4.507, 5.859, 22.457], [7.994, 10.218, 18.455], [6.263, 7.271, 21.975], [4.536, 8.407, 19.966], [8.005, 1.978, 23.935], [1.014, 10.123, 18.726], [9.887, 8.796, 18.109], [2.809, 2.212, 19.774], [8.01, 7.228, 23.93], [1.009, 5.864, 22.461], [6.426, 7.67, 19.819], [1.006, 4.425, 23.99], [0.445, 3.004, 15.197], [8.014, 6.217, 20.317], [3.073, 5.943, 18.876], [4.508, 4.419, 23.985], [1.144, 4.94, 18.651], [1.026, 6.207, 20.336], [9.766, 2.027, 21.98], [2.76, 8.523, 23.564], [6.175, 0.815, 18.479], [4.535, 4.937, 16.118], [1.058, 5.544, 16.702], [6.384, 3.547, 18.131], [8.008, 4.42, 23.986], [9.936, 0.966, 18.263], [9.762, 9.997, 22.177], [2.673, 3.592, 17.911], [2.712, 0.826, 18.301], [6.259, 4.745, 22.172], [2.668, 7.632, 19.848], [1.013, 0.881, 20.335], [4.511, 7.226, 23.93], [2.758, 7.274, 21.977], [9.77, 7.277, 21.978], [4.43, 0.879, 20.327], [8.008, 5.86, 22.459], [8.048, 0.34, 16.553], [2.756, 4.747, 22.175], [8.009, 0.609, 22.464], [4.512, 9.668, 23.988], [8.008, 9.669, 23.989], [1.012, 9.673, 23.994], [4.598, 4.666, 18.076], [2.384, 2.724, 10.295], [6.434, 8.836, 18.142], [8.192, 3.119, 14.486], [9.793, 6.1, 18.561], [6.579, 9.761, 15.208], [2.321, 4.152, 15.647], [2.216, 9.98, 14.681], [9.77, 6.938, 16.523], [6.674, 5.946, 14.833], [8.004, 7.469, 10.374], [4.7, 10.03, 16.359], [2.773, 1.168, 12.446], [4.272, 9.502, 12.508], [0.952, 8.754, 20.214], [10.031, 4.288, 13.515], [7.952, 7.996, 15.303], [9.236, 2.264, 16.331], [7.506, 0.61, 13.813]]}, "structure_after_r2SCAN": {"cell_angstrom": [10.5, 10.5, 29.0], "elements": "Si Si Si O O Si O Si O O O O O Si O Si O Si O O O Si O O Si O O O O O Si Si Si O Si Si O Si O O O O Si O Si O O O O O Si Si O O O Si Si O O O Si O O Si O O O O O O O O O O Hf O Hf Hf Hf O O Hf O O O O O O Hf Hf O Hf Hf O O Hf Hf O O Hf Hf Hf O O O Hf O Hf O Hf Hf O O O O O Hf O O Hf O O O O O O O O O O Hf O O O O O Hf O O Hf O O O Hf Rb O O O Eu Eu Rb Eu Eu O O O O O Eu O Eu O", "tags": "011111111000010101011101111100100011001111100111110000000001000010010111211122221121122112212122121221212111221211121122111121211211222121222221111111111111111111", "positions_angstrom": [[6.223, 4.49, 6.375], [6.296, 4.335, 9.489], [8.576, 2.748, 10.426], [6.442, 5.135, 12.683], [9.147, 6.196, 13.942], [1.057, 5.733, 10.525], [0.955, 5.062, 9.035], [9.159, 7.851, 13.95], [10.383, 5.175, 11.417], [4.187, 0.811, 5.724], [7.568, 8.087, 5.826], [6.368, 3.982, 7.903], [7.666, 4.291, 5.627], [4.91, 8.023, 12.476], [9.73, 7.758, 7.307], [5.5, 3.935, 12.23], [4.166, 2.169, 7.918], [7.598, 2.208, 13.308], [9.373, 4.705, 7.561], [8.669, 2.503, 12.024], [1.329, 3.496, 19.788], [3.452, 0.118, 11.582], [4.89, 8.663, 6.179], [10.584, 8.316, 14.492], [8.496, 8.824, 11.117], [5.9, 5.857, 9.587], [7.345, 9.958, 10.735], [6.085, 2.543, 12.823], [3.679, 10.112, 8.018], [10.27, 10.38, 7.035], [7.437, 0.094, 9.222], [9.988, 9.17, 8.049], [6.169, 7.696, 6.635], [6.127, 0.39, 8.2], [6.467, 7.322, 9.802], [3.011, 5.484, 12.586], [9.416, 6.224, 5.278], [9.2, 7.764, 5.772], [10.05, 3.018, 9.858], [2.518, 5.234, 11.064], [1.818, 5.253, 13.646], [10.048, 9.29, 10.848], [1.04, 8.882, 10.293], [8.571, 9.499, 8.726], [10.389, 3.931, 8.574], [5.501, 7.922, 10.952], [7.989, 1.578, 9.495], [7.769, 4.089, 10.093], [1.203, 7.321, 10.553], [8.456, 8.557, 12.694], [9.216, 4.729, 5.931], [3.746, 9.859, 6.398], [6.428, 7.874, 8.258], [5.076, 3.48, 5.769], [2.205, 9.547, 5.857], [0.645, 10.102, 5.701], [0.906, 2.618, 6.032], [0.977, 9.071, 8.669], [0.717, 1.18, 5.23], [5.298, 3.631, 10.586], [3.995, 2.358, 6.298], [5.842, 6.102, 6.337], [2.51, 2.918, 5.906], [4.596, 0.791, 8.681], [4.355, 0.701, 10.268], [0.59, 2.769, 7.652], [10.373, 3.712, 5.355], [2.229, 9.751, 10.879], [10.183, 8.895, 5.006], [5.851, 7.887, 13.776], [4.02, 4.223, 12.896], [3.702, 6.933, 12.673], [10.059, 4.893, 21.972], [8.275, 3.53, 19.995], [8.225, 4.968, 18.484], [6.254, 6.099, 18.648], [1.31, 0.758, 22.265], [6.559, 8.666, 23.362], [3.055, 3.419, 23.364], [6.559, 10.14, 21.973], [4.769, 3.526, 19.688], [10.022, 2.41, 19.674], [6.558, 2.167, 21.779], [2.871, 8.946, 18.073], [8.422, 8.852, 19.854], [4.807, 2.123, 23.737], [1.309, 2.128, 23.737], [8.373, 1.026, 20.062], [6.525, 2.384, 19.655], [10.059, 3.421, 23.364], [3.06, 10.143, 21.978], [10.07, 7.663, 19.725], [6.556, 3.418, 23.364], [8.267, 5.549, 16.563], [1.309, 7.376, 23.738], [10.062, 8.67, 23.366], [4.778, 10.149, 18.174], [3.059, 2.17, 21.779], [9.846, 3.623, 18.002], [4.808, 0.756, 22.264], [4.806, 6.004, 22.257], [8.257, 10.299, 18.324], [6.562, 7.416, 21.775], [4.824, 8.504, 19.794], [8.305, 2.123, 23.735], [1.292, 10.218, 18.585], [10.234, 8.833, 17.949], [3.09, 2.331, 19.591], [8.31, 7.373, 23.731], [1.308, 6.009, 22.261], [6.711, 7.762, 19.629], [1.305, 4.57, 23.791], [0.627, 2.972, 15.034], [8.31, 6.341, 20.13], [3.378, 6.044, 18.695], [4.807, 4.564, 23.785], [1.484, 5.039, 18.489], [1.347, 6.334, 20.148], [10.065, 2.172, 21.78], [3.06, 8.668, 23.364], [6.483, 0.908, 18.328], [4.869, 4.984, 15.976], [1.368, 5.54, 16.535], [6.684, 3.627, 17.977], [8.307, 4.565, 23.786], [10.184, 1.008, 18.147], [10.061, 10.142, 21.977], [2.996, 3.667, 17.766], [2.971, 0.928, 18.156], [6.558, 4.89, 21.972], [2.958, 7.739, 19.669], [1.305, 1.009, 20.161], [4.81, 7.371, 23.731], [3.058, 7.42, 21.777], [10.069, 7.422, 21.778], [4.716, 0.989, 20.129], [8.308, 6.005, 22.26], [8.33, 0.314, 16.422], [3.056, 4.892, 21.976], [8.308, 0.754, 22.264], [4.811, 9.813, 23.789], [8.307, 9.814, 23.79], [1.311, 9.818, 23.794], [4.896, 4.743, 17.933], [2.393, 2.704, 10.207], [6.685, 8.937, 17.973], [8.2, 3.28, 14.401], [10.114, 6.129, 18.431], [6.724, 9.777, 15.131], [2.583, 4.066, 15.433], [2.369, 10.005, 14.689], [10.074, 6.964, 16.336], [6.796, 5.908, 14.768], [8.002, 7.465, 10.345], [4.865, 10.198, 16.278], [2.884, 1.273, 12.462], [4.286, 9.534, 12.482], [1.25, 8.863, 20.064], [10.128, 4.322, 13.369], [8.106, 7.987, 15.229], [9.361, 2.33, 16.189], [7.659, 0.714, 13.777]]}, "run_times": ["melt and quench of 2 cells with the learned potential PET-MAD, 64 runs (162 atoms): 2,958 to 5,435 s each on 4 vCPUs (AMD EPYC, Intel Xeon).", "r²SCAN relaxation in VASP, 127 runs (162 atoms): 1,085 to 6,194 s each on 16 vCPUs (AMD EPYC, Intel Xeon).", "HSE06 single point in VASP, 4 runs (162 atoms): 1,265 to 1,934 s each on 16 vCPUs (AMD EPYC, Intel Xeon)."]}